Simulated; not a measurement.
{"film": "amorphous In–Ga–Zn oxide (In:Ga:Zn = 1:3:2)", "defect": "one added H", "series": "Added H atoms in amorphous In–Ga–Zn oxide (In:Ga:Zn = 1:3:2), from site to site", "method": "Plane-wave PAW DFT in our DFT code, at the one k-point (¼, ¼, ¼) and at the film's own fixed lattice. r²SCAN found the structures, with the middle of a smooth cutoff at 330 eV in the searches and then at 540 eV. HSE06, DD-PBE0 and HISS are single points at those structures, at 510 eV. DD-PBE0 has 1/ε∞ = 0.294 of exact exchange, by the film's calculated ε∞, and HISS is a double range-separated hybrid. An even number of electrons was relaxed without spin, and then tested for a lower magnetic state in r²SCAN, but in the hybrids only at saddles with a narrow gap. \"HSE06, relaxed\" is no single point, but has each structure converged again in HSE06. At each charge DFT relaxed starting structures about the site, and for a full shell that stayed there a learned potential proposed more. The lowest form at the site was taken, which needn't be the lowest in the cell. Where hops were searched, it then settled, step by step, into any lower minimum that it reaches with its electrons kept, either over less than 0.2 eV or, if that minimum is no hop away, by a way no higher than its lowest hop. Values are for the settled form unless they say otherwise. H was searched throughout one sphere, of radius 3.5 Å about an O, so its forms lie at different places. At +1 it's a hydroxyl. At −1 it was searched as H⁻ on metal, and separately as a hydroxyl beside two electrons that metals trap within 4.2 Å of the H, and a level takes the lower of those in each method unless it says otherwise. That second search mostly began by drawing two metals together as the O between them made way. It had no learned potential, hops or settling, so how fast its form arises is unknown, and charge 0 wasn't started from it. A formation energy has the Fermi level at the conduction edge, counts O from ½O₂ and H from ½H₂ at rest, and has Kumagai and Oba's correction for a charge's images. A level (q/q′) is the Fermi level at which those charges tie. Levels are counted from the same method's conduction edge in the perfect cell, with its atoms at rest, so a negative one is in the gap and a positive one in the band. That edge is at Γ, from a 2×2×2 mesh. Electrons that spread over more than a quarter of the atoms are the band's, and give no value. Atoms' shares and charges, lengths and harmonic wavenumbers are r²SCAN's. A free energy adds the ideal gas and three modes for each atom that comes or goes, and no other change in the film's vibrations or edges. To see whether the glass itself had relaxed, each full shell's form was undone, with any missing O put back in the best of up to 25 holes. A form one hop away wasn't, and may include such a gain. It's the end of one of the lowest few hops, and others may end lower. In, Ga and Zn count as bonded to O within 2.65, 2.35 and 2.5 Å, and to H within 2.45, 2.2 and 2.25. A bond to O is broken or made if it passes that by 0.15 Å on both sides. Coordinates are in Å from the O, the vacant site, the H or the middle of two H.", "film's_making": "The film is modelled by 8 cubic, periodic and stoichiometric cells of 168 atoms, with no surface and no hydrogen of their own. A learned potential cooled each from a melt, at 10 K/ps from 1,900 to 700 K, at no pressure. r²SCAN relaxed the cells to zero pressure, though a cube keeps a shear stress of about 1 GPa, and aged them: it put a vacancy (neutral, and +2) or a proton at each O, or a hydride beside each metal atom, relaxed, undid that and relaxed again, and kept any form that was over 0.04 eV lower with no O–O or metal–metal bond. A wider search can still find lower ones. A sputtered or ALD film isn't made so, and its structure may differ.", "known_errors": "At 34 sites r²SCAN's search was repeated with twice the effort and another seed. Of their 60 forms, 49 kept their energy within 0.05 eV. Seven came out lower, by up to 0.4 eV (about 30% of r²SCAN's gap), and four higher, by up to 0.75. Forms in five compositions were relaxed again in cells eight times as large, in r²SCAN at the lower cutoff and with no new search. Some bare vacancies then gave their electrons to the band, and fell by 0.4 to 1.5 eV (30% of r²SCAN's gap or more), so the small cell can hold forms that a film wouldn't. They were all three neutral ones whose filled level lay within 0.3 eV of the conduction edge, three of 13 from there to 0.7, and seven of nine at +1 within 0.6, but none of 13 deeper forms. With electrons kept at the defect, 39 levels moved by 0.05 eV (root mean square; 4% of that gap), and 81 formation energies by 0.06, but 20 others, in which more than five atoms move over 0.5 Å, by 0.18 (15%). At the same structures, 16 r²SCAN levels differed in VASP by 0.04 eV, and 40 formation energies by 0.07 (root mean squares; 3 and 5% of the gap). From each method's conduction edge, 29 levels lay on average 0.57 eV higher in r²SCAN than in the RPA with G₀W₀'s edge, and 0.40 higher in HSE06 (19 and 14% of G₀W₀'s gap). DD-PBE0's and HISS's differed from the RPA's by 2 and 5% of it (root mean squares), though their gaps are 17% wider. Those tests were made before the hydroxyl was searched at −1. With about twice the starts its energy stayed within 0.05 eV at 17 of 24 sites, fell at six, by up to 0.3 eV (about 25% of r²SCAN's gap), and rose at one, by 0.4. A site then also starts from the whole cell's other minima, which lowered about one in eight, by a median of 0.3 eV and up to 1.2. Others may be missed by as much. In cells eight times as large, 20 forms with two electrons trapped beside one H were relaxed again too. Five of the nine whose filled level lay over r²SCAN's conduction edge or within 0.3 eV of it gave them to the band, but none of 11 deeper ones. With their electrons kept, their levels moved by 0.05 eV (root mean square; 3% of r²SCAN's gap). With the hydroxyl, 13 r²SCAN levels differed in VASP by 0.02 eV (2% of the gap), and 11 lay on average 0.57 eV over the RPA's, HSE06's 0.36 over, DD-PBE0's 0.04 under and HISS's 0.06 over (19, 12, 1 and 2% of G₀W₀'s gap). The correction for images puts its whole charge at the H, which by a model of two point charges lowers its level by about 0.02 eV.", "lab_check": "We found no measured thermodynamic level or formation energy of this defect in an amorphous film, so those and their trends with composition are unchecked. r²SCAN and HSE06 make H a shallow donor in crystalline ZnO, In₂O₃ and β-Ga₂O₃, as H or muonium is observed to be, while DD-PBE0 and HISS put its (+1/−1) level 0.3 eV under β-Ga₂O₃'s conduction edge. In dense amorphous InGaZnO₄ each method makes the lowest H⁺ stabler than the lowest H⁻ up to the conduction edge, in all eight cells, and in HSE06 no neutral atom was stable at any of 58 sites, as measured carriers and muons imply. A hydroxyl beside two trapped electrons, which was searched after that check, is stabler than the cell's lowest H⁺ at the edge in one of them in DD-PBE0 and HISS, and in none in r²SCAN or HSE06. With no bar set, H⁻'s filled level there (at the 50 or so sites where it stood out from the valence band) was on average 27% shallower in HSE06 than a measured state that grows with H but may be OH's, and 3 to 6% deeper in HISS and DD-PBE0. Five of hydrogen's harmonic wavenumbers in crystalline ZnO and In₂O₃ were 5.3% from measured ones in r²SCAN (root mean square, with the stretches' anharmonicity taken out), which just misses our bar of 5%. HSE06's gap of amorphous InGaZnO₄ is 21% under measured ones, and DD-PBE0's and HISS's are 8 to 9% over.", "cell": {"atoms": "In12 Ga36 Zn24 O96", "side_Å": 12.77, "film's_density_g/cm³": 5.48}, "site": "cell 6, site 122, an O that was chosen at random, apart from its cell's others", "cell's_gap_eV": {"r²SCAN": 1.71, "HSE06": 2.84, "DD-PBE0": 3.98, "HISS": 3.83, "HSE06, relaxed": 2.96}, "calculated_static_permittivity_in_the_correction": 11.3, "charges": [{"charge": "+1", "starting_structures": "57, of which 13 went to another place or bonding", "hydrogen_is": "a hydroxyl", "hydrogen": [{"nearest_O_Å": 1.003, "next_O_Å": 1.63, "between_those_O_Å": 2.6, "nearest_O's_metals": "Ga at 1.95 Å (4 O), Zn at 2.00 Å (5 O), Zn at 2.22 Å (4 O)", "Bader_charge_e": 0.62}], "from_the_chosen_site_Å": 3.01, "film's_change": {"furthest_move": "Zn by 0.91 Å", "move_over_0.5_Å": "1 Zn and 1 O", "bonds_broken": "1 Zn–O", "bonds_made": "1 Zn–O"}, "atoms_within_3.5_Å_xyz": "H 0.00 0.00 0.00; O 0.97 -0.06 -0.24; O -1.58 -0.38 0.13; Ga 0.73 -1.43 -1.61; Zn -1.18 -0.44 2.07; Zn 2.11 -0.27 1.38; O 0.48 0.65 2.46; Zn 1.33 1.56 -1.72; Ga -2.66 0.72 -0.87; O 0.82 -0.02 -2.81; O -0.87 -2.27 -1.89; Zn -2.37 -1.99 -0.61; O -0.52 -2.32 2.23; O -2.00 2.32 -1.39; Ga 0.34 2.56 2.33", "H's_wavenumbers_cm⁻¹": [2996, 1153, 1016], "formation_energy_eV": {"r²SCAN": -0.3, "HSE06": -0.06, "DD-PBE0": 0.42, "HISS": 0.36, "HSE06, relaxed": 0.01}, "of_which_the_images'_correction_in_r²SCAN_eV": 0.12, "to_add_for_a_free_energy_eV": {"for its H, against 0.05 bar of H₂": {"100 °C": 0.44}}}, {"charge": "0", "searched_without": "any start from the hydroxyl beside trapped electrons, which with one electron may be a form too, and the lowest", "starting_structures": "2, of which 1 trapped their charge elsewhere in the film and 1 gave electrons to the conduction band", "no_form": "r²SCAN found none here, and the hybrids weren't tried."}, {"charge": "−1", "searched_as": "H⁻ on metal", "starting_structures": "45, of which 8 went to another place or bonding and 6 gave electrons to the conduction band", "hydrogen_is": "H on metal", "hydrogen": [{"nearest_O_Å": 2.317, "its_metals": "Ga at 1.55 Å (3 O)", "Bader_charge_e": -0.4}], "from_the_chosen_site_Å": 2.69, "film's_change": {"furthest_move": "O by 1.14 Å", "move_over_0.5_Å": "2 O", "bonds_broken": "1 Ga–O", "bonds_made": "2 Ga–O"}, "atoms_within_3.5_Å_xyz": "H 0.00 0.00 0.00; Ga -1.26 0.71 -0.56; O 2.26 -0.21 0.44; Zn 0.59 -0.75 2.11; Zn -1.24 -2.07 0.06; O -1.27 -1.19 1.81; O 0.39 -2.37 -1.07; Ga 2.00 -1.52 -0.86; O -1.38 0.14 -2.41; O -0.92 2.45 -1.01; O -2.62 0.91 0.65; O 2.12 -0.18 -2.19; Zn 2.65 1.29 -0.95; Ga 0.34 3.33 -0.07; Zn -0.56 -1.56 -3.04", "H's_wavenumbers_cm⁻¹": [1950, 744, 557], "highest_filled_Kohn–Sham_level_with_over_8%_on_H,_where_near_or_over_the_valence_edge_eV": {"HSE06, relaxed": -2.79}, "formation_energy_eV": {"r²SCAN": 1.21, "HSE06": 1.11, "DD-PBE0": 0.65, "HISS": 0.81, "HSE06, relaxed": 1.08}, "of_which_the_images'_correction_in_r²SCAN_eV": 0.12, "a_lower_form_one_hop_away": {"hop": "H moves among the metals", "barrier_in_r²SCAN_eV": 0.35, "formation_energy_eV": {"r²SCAN": 1.13, "HSE06": 0.97, "DD-PBE0": 0.5, "HISS": 0.6, "HSE06, relaxed": 0.94}}, "to_add_for_a_free_energy_eV": {"for its H, against 0.05 bar of H₂": {"100 °C": 0.31}}}, {"charge": "−1", "searched_as": "a hydroxyl beside two trapped electrons", "starting_structures": "90, of which 25 gave electrons to the conduction band and 11 went to another place or bonding, but the structure given came from a search of the whole cell, whose runs are in that one's record", "hydrogen_is": "a hydroxyl", "hydrogen": [{"nearest_O_Å": 0.971, "next_O_Å": 2.34, "between_those_O_Å": 3.06, "nearest_O's_metals": "Zn at 2.06 Å (4 O), Ga at 2.07 Å (6 O), In at 2.50 Å (4 O)", "Bader_charge_e": 0.56}], "trapped_electrons": {"of_the_highest_filled_level": "In with 4 O has 25% (and gains 0.83 e), In with 4 O has 11% (and gains 0.31 e)", "closest_of_those_metals": "In–In at 2.87 Å, against 3.61 in the perfect film"}, "from_the_chosen_site_Å": 3.42, "film's_change": {"furthest_move": "O by 2.05 Å", "move_over_0.5_Å": "2 O and 1 Zn", "bonds_broken": "1 In–O and 2 Zn–O", "bonds_made": "1 Ga–O and 2 Zn–O"}, "atoms_within_3.5_Å_xyz": "H 0.00 0.00 0.00; O -0.76 0.27 0.54; O 1.48 -1.79 0.22; Ga -1.77 -1.54 0.52; Zn -1.13 2.23 0.08; O 1.92 0.78 1.49; In 0.56 -0.48 2.53; O -1.13 -2.07 -1.27; O 1.33 -0.15 -2.46; Zn 2.79 -0.41 0.19; Zn 1.68 2.29 0.07; O 0.36 2.50 -1.37; O -0.57 -2.15 1.88; Ga 0.13 1.22 -2.73; In 1.01 -2.33 -1.74; O -1.47 0.34 -2.97", "H's_wavenumbers_cm⁻¹": [3658, 924, 712], "trapped_electrons'_Kohn–Sham_level_eV": {"r²SCAN": -0.99, "HSE06": -1.72, "DD-PBE0": -2.73, "HISS": -2.34, "HSE06, relaxed": -1.76}, "formation_energy_eV": {"r²SCAN": 0.65, "HSE06": 0.44, "DD-PBE0": -0.01, "HISS": 0.23, "HSE06, relaxed": 0.42}, "of_which_the_images'_correction_in_r²SCAN_eV": 0.07, "to_add_for_a_free_energy_eV": {"for its H, against 0.05 bar of H₂": {"100 °C": 0.44}}}], "level_(+1/−1)_from_the_conduction_edge_eV": {"r²SCAN": 0.47, "HSE06": 0.25, "DD-PBE0": -0.21, "HISS": -0.06, "HSE06, relaxed": 0.21}, "that_level_with_each_form_at_−1_eV": {"searched as H⁻ on metal": {"r²SCAN": 0.76, "HSE06": 0.58, "DD-PBE0": 0.12, "HISS": 0.23, "HSE06, relaxed": 0.53}, "searched as a hydroxyl beside two trapped electrons": {"r²SCAN": 0.47, "HSE06": 0.25, "DD-PBE0": -0.21, "HISS": -0.06, "HSE06, relaxed": 0.21}}, "that_level_with_the_lower_forms_one_hop_away_eV": {"r²SCAN": 0.47, "HSE06": 0.25, "DD-PBE0": -0.21, "HISS": -0.06, "HSE06, relaxed": 0.21}, "stable_charge_at_the_conduction_edge,_before_any_hop": {"r²SCAN": "+1", "HSE06": "+1", "DD-PBE0": "−1", "HISS": "−1", "HSE06, relaxed": "+1"}, "those_methods_agree_on_it": false, "repeats": [{"method": "Exact exchange with RPA correlation in our DFT code, on r²SCAN's orbitals, with a screening cutoff of 200 eV and at the same k-point and structures. The program warns of so coarse a mesh, but in one InGaZnO₄ cell a 2×2×2 one moved a level and two barriers by under 0.01 eV (about 1% of a barrier). The gap and the edge are G₀W₀'s, on r²SCAN, with a 2×2×2 mesh and a screening cutoff of 100 eV, and the images' correction is r²SCAN's.", "cell's_gap_eV": 3.33, "level_(+1/−1)_with_the_first_form_at_−1,_from_the_conduction_edge_eV": 0.1}], "notes": ["At charge +1, the film doesn't go back once the defect is undone, but in r²SCAN stays 0.15 eV over where it began."], "note_on_the_runs": "A run of rough relaxations has up to four, with the time of all and the steps of the longest.", "run_times": ["rough r²SCAN relaxations of a search, in our DFT code, 32 runs (168 to 169 atoms): 54 to 517 s each on 8 vCPUs (AMD EPYC).", "relaxations with a learned potential, and not DFT, 2 runs (169 atoms): 4 to 7 s each on one shared H100.", "r²SCAN relaxation and single point, in our DFT code, 5 runs (168 to 169 atoms): 173 to 355 s each on 8 vCPUs (AMD EPYC, Intel Xeon).", "single points in HSE06, DD-PBE0, HISS, with the search for lower states, in our DFT code, 2 runs (168 to 169 atoms): 37 to 40 s each on one H200.", "HSE06 relaxation and single point, in our DFT code, 3 runs (168 to 169 atoms): 23 to 32 s each on one H200.", "r²SCAN force constants by finite differences, in our DFT code, 3 runs (169 atoms): 212 to 1,197 s each on 8 vCPUs (AMD EPYC, Intel Xeon).", "single points in HSE06, DD-PBE0, HISS, with the search for lower states, in our DFT code, 2 runs (169 atoms): 65 to 75 s each on one H100.", "the molecule H₂ in each method, in our DFT code (2 atoms): 68 s on one H200.", "rough r²SCAN relaxations of a search, in our DFT code, 25 runs (168 to 169 atoms): 239 to 2,775 s each on 4 vCPUs (AMD EPYC, Intel Xeon).", "HSE06 relaxation and single point, in our DFT code (169 atoms): 26 s on one H100.", "single point with r²SCAN, then GW, in our DFT code (168 atoms): 37 s on one H200.", "single point with r²SCAN, then the RPA, in our DFT code, 2 runs (169 atoms): 82 to 85 s each on one H200.", "single points in r²SCAN, HSE06, DD-PBE0, HISS, with the search for lower states, in our DFT code (168 atoms): 119 s on one H200.", "single points in HSE06, with the search for lower states, in our DFT code (168 atoms): 43 s on one H200."]}